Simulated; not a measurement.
{"formula": "CaCu2In5", "space_group": "Immm", "property": "electric field gradients and quadrupole couplings", "method": {"name": "r²SCAN", "program": "dft", "known_error": "In our tests on 74 crystals, 83 quadrupole couplings of various elements lay typically 10% from the measured ones, and within 25% four times in five, though small ones can be far off."}, "notes": ["The gradients are for atoms at rest. Vzz is the tensor's principal value of largest size. A coupling is the size of eQVzz/h, for the isotope's tabulated quadrupole moment Q (Stone, IAEA, INDC(NDS)-0833, 2021). A site's number counts its element's sites in the structure's order.", "Spin–orbit coupling is left out, which can move the gradients at and beside In. In our tests it moved some heavy elements' by next to nothing, and Bi's in Bi₂Se₃ by over half.", "At Ca, In1 and In2, a coarser mesh of k-points may change the gradient by up to a quarter, or by 0.04 × 10²¹ V/m² where it is small."], "structure": {"cell": {"a": 4.312, "b": 7.805, "c": 10.598}, "sites": [["Ca", "2a", 0, 0, 0], ["Cu", "4j", 0.5, 0, 0.252], ["In", "2d", 0.5, 0, 0.5], ["In", "8l", 0, 0.1975, 0.3486]], "relaxed_in": "r²SCAN", "starting_structure": "a calculated one from the Open Quantum Materials Database"}, "values": {"sites": {"Ca": {"Vzz_1e21_V_per_m2": 1.08, "asymmetry": 0.29, "isotope": "43Ca", "quadrupole_coupling_size_MHz": 1.07, "highest_NQR_line_MHz": 0.227}, "Cu": {"Vzz_1e21_V_per_m2": 1.23, "asymmetry": 0.47, "Vzz_axis": "along a", "isotope": "63Cu", "quadrupole_coupling_size_MHz": 6.52, "highest_NQR_line_MHz": 3.38}, "In1": {"Vzz_1e21_V_per_m2": -11.0, "asymmetry": 0.29, "isotope": "115In", "quadrupole_coupling_size_MHz": 206, "highest_NQR_line_MHz": 34.1}, "In2": {"Vzz_1e21_V_per_m2": -8.17, "asymmetry": 0.34, "isotope": "115In", "quadrupole_coupling_size_MHz": 153, "highest_NQR_line_MHz": 25.2}}}, "ground_state": {"method": "r²SCAN", "program": "dft", "energy_above_hull_meV_per_atom": 63, "magnetic_order": "none"}, "notes_on_the_results": {"notes": ["By Löwdin's projections, Cu's d orbitals hold 9.75 electrons, and dxy + dx²−y² − (dxz + dyz)/2 − dz² is 0.00, with z along the axis of Vzz. These counts move charge from anions to cations, so they compare only between sites with like neighbours, and to about 0.03 electron. A positive imbalance makes Vzz more positive, but uneven p orbitals, which aren't counted, often outweigh it."]}, "run_times": {"this_property": ["r²SCAN single point with electric field gradients, 2 runs (8 atoms): 12 s (1,080 k-points) and 22 s (2,304 k-points) on 16 vCPUs (AMD EPYC).", "r²SCAN single point (8 atoms, 540 k-points): 33 s on 4 vCPUs (AMD EPYC).", "Together these used 11 vCPU-minutes."]}}